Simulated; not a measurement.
{"formula": "Sc2Pt2Zn", "space_group": "P4/mbm", "property": "optical response and colour of a metal", "method": {"name": "r²SCAN", "program": "dft", "known_error": "In our tests on 21 metals, its reflectance near 633 nm missed the measured one by 4 percentage points in the median, but by 19 to 28 in copper, TiN and AuAl₂, and in an earlier test by 38 in VN."}, "notes": ["The spectrum is that of independent particles, without local fields or spin–orbit coupling. The free electrons' damping isn't calculated, but taken as 0.1 eV. The transitions between bands are smeared by 0.1 eV, and their lifetimes, which would smooth peaks and dips, are left out.", "A reflectance is a flat surface's at normal incidence, and the colour is that of its mirror reflection in daylight. They and ε are means over polarisations. The film is free-standing and has that mean ε, and the sunlight is AM1.5G. The sphere is far smaller than the wavelength, and a value for a range is a mean over photon energy.", "The lowest plasmon is taken as the first energy at which ε₁ rises through zero with an ε₂ under 2, or under 5 if that zero is sharp. The strongest peak of energy loss can lie far higher. Over 8 eV ε₁ often grazes zero, so the plasmon can be many eV wide, and another zero could have counted. Its energy hasn't been tested against measurement."], "values": {"unscreened_plasma_energy_of_free_electrons_eV": 4.37, "least_unscreened_plasma_energy_over_polarisations_eV": 3.61, "polarisation_of_plasmon_and_onset": "across c", "lowest_plasmon_eV": 12.04, "interband_onset_eV": null, "reflectance_percent": {"450 nm": 51, "550 nm": 55, "633 nm": 56, "650 nm": 56}, "permittivity_at_633_nm": {"ε1": -3.9, "ε2": 17}, "interband_ε2": {"0.5 eV": 94, "0.75 eV": 55, "1 eV": 38, "1.25 eV": 28, "1.5 eV": 20, "2 eV": 17, "3 eV": 12, "5 eV": 8.0}, "plasmonic_quality_−ε1/ε2_at_633_nm": 0.23, "colour_CIELAB": {"L*": 78, "a*": 1, "b*": 4, "C*": 4}, "sunlight_absorbed_by_an_opaque_piece_percent": 37, "daylight_through_a_10_nm_film_percent": 28, "width_of_hyperbolic_range_eV": 0.0, "absorption_of_a_small_sphere_in_water_um2_per_um3": {"400 to 700 nm": 19, "700 to 1350 nm": 5.4}, "mean_interband_ε2_from_800_to_2500_nm": 42}, "structure": {"cell": {"a": 7.227, "c": 3.485}, "sites": [["Sc", "4g", 0.1637, 0.6637, 0], ["Pt", "4h", 0.3604, 0.8604, 0.5], ["Zn", "2b", 0, 0, 0.5]], "relaxed_in": "r²SCAN", "starting_structure": "a calculated one from the Alexandria database"}, "ground_state": {"method": "r²SCAN", "program": "dft", "energy_above_hull_meV_per_atom": 109, "magnetic_order": "none"}, "notes_on_the_results": {"notes": ["The free electrons' plasma energy is 4.37 eV (4.7 across c and 3.6 along c). The plasmon is given for light polarised across c, where the crystal conducts best. That polarisation's ε₁ first rises through zero at 2.52 eV, but with an ε₂ of 13 that is too damped to count as a plasmon. The lowest zero that is sharp, or has little loss, is the plasmon at 12.04 eV.", "For light polarised across c, the ε₂ of the transitions between bands is already over 1 at 0.3 eV, the lowest energy that is looked at, so no onset is given. A clear window, in which it stays under 1 just above the plasmon, is looked for only where the plasmon lies under 5 eV.", "At 633 nm, depending on the polarisation, it reflects 55% across c and 58% along c, a contrast of 3 points.", "The absorption of a small sphere of it in water has no strong, clear peak between 0.5 and 5 eV, but rises to 66 μm² per μm³ by 5 eV. The sphere's plasmon needs ε₁ near −3.5 and a small ε₂.", "From 3.76 eV to 4.37 eV, ε₁ is negative for one polarisation and positive for another, and that is the widest of several such stretches. But to count as hyperbolic it has to be larger in size than ε₂ in both, and no such range is 0.05 eV wide. Within that stretch it comes nearest at 4.12 eV, where ε is 2.1 + 9.8i across c and −2.0 + 9.8i along c."]}, "run_times": {"this_property": ["r²SCAN single point with independent-particle optics (10 atoms, 350 k-points, 175-point k-mesh for the optics, 166 bands, k·p interpolation between the k-points): 98 s on 4 vCPUs (Intel Xeon)."]}}